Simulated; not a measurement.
{"formula": "Ba5SnTe6", "space_group": "C2/m", "property": "point defect", "of": {"defect": "Ba on Sn's site"}, "method": {"name": "r²SCAN+rVV10 supercell at one k-point, searched from several starting structures in PBEsol, corrected for its size, and set against HSE06's band edges", "program": "VASP 6.6.1, with our DFT code for the band edges and the permittivity, and pydefect 0.10.1 for the correction"}, "notes": ["Charges from +2 to −2 were calculated, in a supercell of 48 atoms whose images lie 12.9 Å apart. There, at one mean-value k-point, away from Γ, VASP relaxed 17 defect structures with PBEsol, and then, with r²SCAN+rVV10, the best at each charge that the defect held. A relaxation stops, often at its first step in the second functional, once it is predicted to gain under 4 meV more in the first or 8 meV in the second, and that gain is counted. One that runs out of steps may have up to 50 meV left. The size correction (after Kumagai and Oba) uses a static permittivity of 24 to 33 by axis.", "An electron that might trap itself beside it wasn't sought. Only the nearest neighbours are listed, so longer bonds may be left out.", "The remaining notes are on the crystal's structure and ground state.", "The gap in r²SCAN+rVV10 is typically 20 to 30% too narrow, by our tests.", "With spin–orbit coupling a gap in r²SCAN+rVV10 is usually too narrow, so it needn't be nearer the real one than the gap without."], "caution": "Some of these results are doubtful; see the notes after them.", "structure": {"cell": {"a": 8.472, "b": 14.67, "c": 8.472, "beta": 109.51}, "sites": [["Ba", "2a", 0, 0, 0], ["Ba", "4g", 0, 0.3315, 0], ["Ba", "4h", 0, 0.1661, 0.5], ["Sn", "2d", 0, 0.5, 0.5], ["Te", "4i", 0.2618, 0, 0.7429], ["Te", "8j", 0.2403, 0.34, 0.7414]], "relaxed_in": "r²SCAN+rVV10", "starting_structure": "a calculated one from the Alexandria database"}, "values": {"host_band_gap_eV": 2.3, "stable_charges": [0], "transition_levels": [], "formation_energy_with_fermi_level_at_valence_band_top_eV": {"0": -0.27}, "formation_energy_with_fermi_level_in_mid_gap_eV": -0.27, "growth_for_these_energies": {"favours_the_defect": "most", "chemical_potentials_from_elements_at_0_K_eV": {"Ba": -4.03, "Sn": -0.37}, "in_equilibrium_with": ["the phases into which the crystal would decompose, in its place", "solid BaTe from the Materials Project", "solid SnTe from the Materials Project"]}}, "ground_state": {"method": "r²SCAN+rVV10", "program": "our DFT code", "energy_above_hull_meV_per_atom": 37, "magnetic_order": "none"}, "notes_on_the_results": {"notes": ["Its formation energy is below zero at every Fermi level, so either the crystal takes up this defect in bulk, or a competing phase that would limit it isn't listed.", "Aligned by the mean electrostatic potential, HSE06's valence-band top lies 0.21 eV below r²SCAN+rVV10's, and its conduction-band bottom 0.16 eV above r²SCAN+rVV10's, whose gap is 1.93 eV with the supercell's settings. These values leave out spin–orbit coupling, which narrows the ground state's gap by 0.13 eV. Unless it is said below, a deep level stays put while those edges move, so its depth changes by that edge's shift.", "At a charge of 0, it has 6 Te at 3.48 Å, where Sn had 6 Te at 3.33 Å. At a charge of +1 the defect has the localised hole. 29% of its orbital is on one Sn, with 50% in all on six Te nearby. The Sn's 6 bonds to Te, of 3.30 to 3.33 Å, shorten by between 0.10 and 0.15 Å.", "These energies put the crystal 37 meV per atom above its competing phases of other formulas, so it is taken as level with them, which narrows the chemical potentials' range or fixes them.", "The following capture's numbers are only for information, and aren't settled, since the energy of one of its two charges isn't. At a charge of +1 the defect can capture an electron from the conduction-band bottom, which frees 2.02 eV. The atoms then move, by 3.7 amu^½ Å in mass-weighted distance, and give 0.35 eV to phonons, so the emission peaks at 1.68 eV. Of that relaxation, 0.15 eV is the correction for the cell's size, mostly for the ions' polarisation beyond it. The motion and its forces are only those within the cell. By the forces that set off that motion, the phonons' mean energy is 12 meV, and so the Huang–Rhys factor is 28. That makes the band 0.15 eV wide at half its height in the cold, and 0.32 eV at 300 K. The two states' parabolas cross 2.0 eV up, which is the classical barrier to capture without light. Any error in HSE06's gap passes into these energies.", "A hole traps itself beside it by 0.27 eV, and in the perfect crystal by perhaps 0.27 eV, so the defect hardly binds it, and the energy and levels at a charge of +1 aren't counted.", "These numbers aren't settled, and are only for information. With the Fermi level at the valence-band top, the formation energy came out at −0.55 eV at a charge of +1. A localised carrier's energy is from an orbital of the distorted cell without it, and moves with its band edge from r²SCAN to HSE06. Counted from the valence-band top, the runs put the level (+1/0) at 0.27 eV."], "on_the_method": {"known_error": "This sort of defect wasn't checked systematically, but donors' levels deeper than 0.1 eV were 0.4 eV from measured ones on average, and anion vacancies' 0.6 eV; formation energies were 0.5 eV off for Schottky and Frenkel pairs, nearly all in halides, and a like calculation of neutral oxygen vacancies was 0.8 eV off."}}, "run_times": {"this_property": ["Our DFT code, r²SCAN single point, 2 runs (12 atoms): 12 s (3×3×3 k-mesh) and 26 s (84 k-points) on 4 vCPUs (AMD EPYC).", "Our DFT code, r²SCAN single point with band energies, 2 runs (12 atoms, 3×3×3 k-mesh): 12 s (bands at 37 k-points) and 16 s (bands at 52 k-points) on 16 vCPUs (AMD EPYC).", "Our DFT code, r²SCAN single point with band energies (12 atoms, 3×3×3 k-mesh, bands at 10 k-points): 16 s on 4 vCPUs (AMD EPYC).", "Our DFT code, HSE06 single point with band energies, 2 runs (12 atoms, 3×3×3 k-mesh): 2.9 min (bands at 1 k-point) and 3.9 min (bands at 4 k-points) on 16 vCPUs (AMD EPYC).", "Our DFT code, r²SCAN single point with band energies (12 atoms, 36 k-points, bands at 4 k-points): 23 s on 4 vCPUs (AMD EPYC).", "Our DFT code, r²SCAN DFPT Γ-point phonons, permittivity and Born charges with their ground state (12 atoms, 32 k-points, further k-points of its own for the field's response): 67 s on 16 vCPUs (AMD EPYC).", "Our DFT code, r²SCAN DFPT Γ-point phonons with their ground state (12 atoms, 5×5×5 k-mesh): 1.8 min on 16 vCPUs (AMD EPYC).", "pydefect, finite-size charge corrections, 17 runs: 2 to 3 s each on 4 vCPUs, summing to 36 s.", "Its runs, timed or not, include those on the perfect crystal, and any on an element, but not those behind its hull of competing phases."]}}